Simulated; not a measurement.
{"formula": "SrCaBr4", "space_group": "P2/m", "property": "effective masses", "method": {"name": "r²SCAN+rVV10 without spin–orbit coupling or phonons, as the bare bands' conductivity masses, averaged over each edge's carriers at 300 K", "program": "The DFT code and BoltzTraP2 26.3.1", "known_error": "In our tests against HSE06 with spin–orbit coupling, r²SCAN's mean masses were 8% off for the electrons of 12 semiconductors and 13% off for the holes of nine, which were mostly too light."}, "notes": ["The layers lie in the bc plane.", "A carrier's mass is the harmonic mean over directions.", "The distance to the next band is the least at one k-point, among the states within 0.1 eV of the edge.", "Coordinates of k are in the reciprocal axes of the conventional cell.", "The remaining notes are on the crystal's structure and ground state.", "The gap of a halide in r²SCAN+rVV10 is typically 25 to 35% too narrow, by our tests."], "caution": "Some of these results are doubtful; see the notes after them.", "values": {"electron_mass_mₑ": 0.67, "electron_masses_by_direction_mₑ": {"along b": 0.56, "at 11° from c": 0.67, "at 11° from the normal to the bc plane": 0.85}, "electron_mass_within_layers_mₑ": 0.61, "electron_density_of_states_mass_mₑ": 0.9, "effective_density_of_conduction_states_at_300_K_per_cm3": 2.1e+19, "conduction_bottom_at": "Γ", "distance_to_the_next_conduction_band_eV": 0.16, "hole_mass_mₑ": 1.2, "hole_masses_by_direction_mₑ": {"normal to the bc plane": 0.64, "along b": 2.0, "along c": 2.1}, "hole_mass_within_layers_mₑ": 2.0, "hole_density_of_states_mass_mₑ": 1.3, "effective_density_of_valence_states_at_300_K_per_cm3": 3.7e+19, "valence_top_at": "Γ", "distance_to_the_next_valence_band_eV": 0.33}, "structure": {"cell": {"a": 6.597, "b": 4.405, "c": 7.657, "beta": 112.59}, "sites": [["Sr", "1a", 0, 0, 0], ["Ca", "1f", 0, 0.5, 0.5], ["Br", "2m", 0.2518, 0, 0.7374], ["Br", "2n", 0.2533, 0.5, 0.265]], "relaxed_in": "r²SCAN+rVV10", "starting_structure": "a calculated one from the Alexandria database"}, "ground_state": {"method": "r²SCAN+rVV10", "program": "dft", "energy_above_hull_meV_per_atom": 35, "magnetic_order": "none"}, "notes_on_the_results": {"notes": ["With spin–orbit coupling the conduction bottom is at the zone-boundary point k = (0.5, 0.5, −0.5), so the electrons' masses may differ from these."]}, "run_times": {"this_property": ["r²SCAN+rVV10 single point with band energies (6 atoms, 48 k-points, bands at 84 k-points): 18 s on 4 vCPUs (Intel Xeon).", "r²SCAN+rVV10 single point with band energies, 4 runs (6 atoms, 48 k-points): from 5 s (bands at 285 k-points) to 8 s (bands at 320 k-points) on 16 vCPUs (Intel Xeon), summing to 26 s.", "BoltzTraP2, band interpolation and Boltzmann transport (6 atoms, 5 bands, 599 irreducible k-points): 8 s on 4 vCPUs (AMD EPYC).", "Together these used 8.7 vCPU-minutes."]}}